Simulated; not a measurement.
{"series": "A free film of a compound in the phase polar orthorhombic (Pca2₁) with (111) faces, 5 layers of cations thick, at its crystal's own lattice, with 5 × (H2O taken up) on each face of the cell", "what_changes": "the compound", "about": "These values are gathered from the members' own records, and the series may have further members that aren't given here. A pair of members is compared in the methods that have both. The methods disagree on it if two put it in opposite orders, each by more than any stated margin, and it's otherwise too close to tell if one is within that margin. Signs are counted likewise. A percentage is null where the mean size is within the margin. Agreement between methods doesn't show that they're right.", "quantities": [{"quantity": "the film's energy over the compound's usual crystal, against free H2O at 0 K, in meV per cation", "methods_and_checks": ["Single points, in VASP unless another code is named, on r²SCAN+rVV10 structures that the learned potential PET-MAD searched, at 0 K with static nuclei. One-shot HSE06 is HSE06's energy and levels on r²SCAN+rVV10's orbitals, without self-consistency. r²SCAN+rVV10's adsorption energies of water, with no vibrations, against 10 heats measured on oxides' powders: 39% off on average (our mark is 25%), and 10 are too large in size; the changes between them are 59% off (mark 50%), and 26 of 33 go the right way. This missed our marks. r²SCAN+rVV10's adsorption energies of water and ammonia, with no vibrations, against 6 from thermal desorption off single faces of TiO2 and MgO: 24% off on average (our mark is 25%), and 5 are too large in size; the changes between them are 40% off (mark 50%), and 6 of 6 go the right way. This met our marks. r²SCAN+rVV10's surface energies with water, against 7 measured on powders: 62% off on average (our mark is 25%), and 0 are too large in size; the changes between them are 92% off (mark 50%), and 13 of 17 go the right way. This missed our marks. A search with twice the effort, from another seed, found a lower form, by over 0.02 J/m², in 3 of 34 films with an ending or moved ions that keep their phase. The largest gain was 0.09 J/m², or 8% of their mean surface energy. The records give the forms so found, but a film with no such start may have missed as much."], "members": [{"member": "HfO2", "note": "Its faces have over 11 μC/cm² of uncancelled charge. Some of its molecules are on no cation, and its levels depend on how those are turned, so they aren't compared.", "r²SCAN+rVV10": -67.6, "r²SCAN": -52.2, "PBEsol": -78.3, "LDA": -213.2, "one-shot HSE06": 3.2}, {"member": "ZrO2", "note": "Its faces have over 11 μC/cm² of uncancelled charge. Some of its molecules are on no cation, and its levels depend on how those are turned, so they aren't compared.", "r²SCAN+rVV10": -89.9, "r²SCAN": -75.0, "PBEsol": -103.9, "LDA": -242.7, "one-shot HSE06": -18.2}, {"member": "Hf0.5Zr0.5O2", "note": "Its faces have over 11 μC/cm² of uncancelled charge. Some of its molecules are on no cation, and its levels depend on how those are turned, so they aren't compared.", "r²SCAN+rVV10": -85.0, "r²SCAN": -69.3, "PBEsol": -91.3, "LDA": -225.9, "one-shot HSE06": -10.3}], "agreement": {"margin": 3.0, "all methods": {"on_each_member's_sign": {"agree": 2, "disagree": 1}, "on_each_pair's_order": {"agree": 3, "disagree": 0}}, "r²SCAN against r²SCAN+rVV10": {"on_each_member's_sign": {"agree": 3, "disagree": 0}, "on_each_pair's_order": {"agree": 3, "disagree": 0}, "mean_difference": 15.3, "mean_absolute_difference_as_percent_of_the_mean_size": 19.0, "mean_absolute_difference_in_changes_between_members_as_percent_of_their_mean_size": 3.6}, "PBEsol against r²SCAN+rVV10": {"on_each_member's_sign": {"agree": 3, "disagree": 0}, "on_each_pair's_order": {"agree": 3, "disagree": 0}, "mean_difference": -10.3, "mean_absolute_difference_as_percent_of_the_mean_size": 12.8, "mean_absolute_difference_in_changes_between_members_as_percent_of_their_mean_size": 34.5}, "LDA against r²SCAN+rVV10": {"on_each_member's_sign": {"agree": 3, "disagree": 0}, "on_each_pair's_order": {"agree": 3, "disagree": 0}, "mean_difference": -146.0, "mean_absolute_difference_as_percent_of_the_mean_size": 181.2, "mean_absolute_difference_in_changes_between_members_as_percent_of_their_mean_size": 53.4}, "one-shot HSE06 against r²SCAN+rVV10": {"on_each_member's_sign": {"agree": 2, "disagree": 1}, "on_each_pair's_order": {"agree": 3, "disagree": 0}, "mean_difference": 72.4, "mean_absolute_difference_as_percent_of_the_mean_size": 89.6, "mean_absolute_difference_in_changes_between_members_as_percent_of_their_mean_size": 17.5}}}, {"quantity": "the energy of the change from the bare film, against free H2O at 0 K, in eV for each (H2O taken up)", "methods_and_checks": ["Single points, in VASP unless another code is named, on r²SCAN+rVV10 structures that the learned potential PET-MAD searched, at 0 K with static nuclei. One-shot HSE06 is HSE06's energy and levels on r²SCAN+rVV10's orbitals, without self-consistency. r²SCAN+rVV10's adsorption energies of water, with no vibrations, against 10 heats measured on oxides' powders: 39% off on average (our mark is 25%), and 10 are too large in size; the changes between them are 59% off (mark 50%), and 26 of 33 go the right way. This missed our marks. r²SCAN+rVV10's adsorption energies of water and ammonia, with no vibrations, against 6 from thermal desorption off single faces of TiO2 and MgO: 24% off on average (our mark is 25%), and 5 are too large in size; the changes between them are 40% off (mark 50%), and 6 of 6 go the right way. This met our marks. r²SCAN+rVV10's surface energies with water, against 7 measured on powders: 62% off on average (our mark is 25%), and 0 are too large in size; the changes between them are 92% off (mark 50%), and 13 of 17 go the right way. This missed our marks. A search with twice the effort, from another seed, found a lower form, by over 0.02 J/m², in 3 of 34 films with an ending or moved ions that keep their phase. The largest gain was 0.09 J/m², or 8% of their mean surface energy. The records give the forms so found, but a film with no such start may have missed as much."], "members": [{"member": "HfO2", "note": "Its faces have over 11 μC/cm² of uncancelled charge. Some of its molecules are on no cation, and its levels depend on how those are turned, so they aren't compared.", "r²SCAN+rVV10": -1.213, "r²SCAN": -1.07, "PBEsol": -1.074, "LDA": -1.459, "one-shot HSE06": -0.898}, {"member": "ZrO2", "note": "Its faces have over 11 μC/cm² of uncancelled charge. Some of its molecules are on no cation, and its levels depend on how those are turned, so they aren't compared.", "r²SCAN+rVV10": -1.157, "r²SCAN": -1.02, "PBEsol": -1.05, "LDA": -1.442, "one-shot HSE06": -0.873}, {"member": "Hf0.5Zr0.5O2", "note": "Its faces have over 11 μC/cm² of uncancelled charge. Some of its molecules are on no cation, and its levels depend on how those are turned, so they aren't compared.", "r²SCAN+rVV10": -1.189, "r²SCAN": -1.049, "PBEsol": -1.058, "LDA": -1.439, "one-shot HSE06": -0.887}], "agreement": {"margin": 0.03, "all methods": {"on_each_member's_sign": {"agree": 3, "disagree": 0}, "on_each_pair's_order": {"agree": 0, "disagree": 0, "too_close_to_tell": 3}}, "r²SCAN against r²SCAN+rVV10": {"on_each_member's_sign": {"agree": 3, "disagree": 0}, "on_each_pair's_order": {"agree": 1, "disagree": 0, "too_close_to_tell": 2}, "mean_difference": 0.14, "mean_absolute_difference_as_percent_of_the_mean_size": 11.8, "mean_absolute_difference_in_changes_between_members_as_percent_of_their_mean_size": 10.7}, "PBEsol against r²SCAN+rVV10": {"on_each_member's_sign": {"agree": 3, "disagree": 0}, "on_each_pair's_order": {"agree": 0, "disagree": 0, "too_close_to_tell": 3}, "mean_difference": 0.126, "mean_absolute_difference_as_percent_of_the_mean_size": 10.6, "mean_absolute_difference_in_changes_between_members_as_percent_of_their_mean_size": 57.1}, "LDA against r²SCAN+rVV10": {"on_each_member's_sign": {"agree": 3, "disagree": 0}, "on_each_pair's_order": {"agree": 0, "disagree": 0, "too_close_to_tell": 3}, "mean_difference": -0.26, "mean_absolute_difference_as_percent_of_the_mean_size": 21.9, "mean_absolute_difference_in_changes_between_members_as_percent_of_their_mean_size": 69.6}, "one-shot HSE06 against r²SCAN+rVV10": {"on_each_member's_sign": {"agree": 3, "disagree": 0}, "on_each_pair's_order": {"agree": 0, "disagree": 0, "too_close_to_tell": 3}, "mean_difference": 0.3, "mean_absolute_difference_as_percent_of_the_mean_size": 25.3, "mean_absolute_difference_in_changes_between_members_as_percent_of_their_mean_size": 55.4}}}, {"quantity": "the polar shift in the film's middle, as a percentage of the crystal's", "methods_and_checks": ["Single points, in VASP unless another code is named, on r²SCAN+rVV10 structures that the learned potential PET-MAD searched, at 0 K with static nuclei. One-shot HSE06 is HSE06's energy and levels on r²SCAN+rVV10's orbitals, without self-consistency. It hasn't been checked against measurements. A search with twice the effort, from another seed, found a lower form, by over 0.02 J/m², in 3 of 34 films with an ending or moved ions that keep their phase. The largest gain was 0.09 J/m², or 8% of their mean surface energy. The records give the forms so found, but a film with no such start may have missed as much. With hydrogen on the faces, the levels depend on which of several nearly tied arrangements is lowest. In 33 of our first 94 watered films with several forms, those within 0.1 eV of each other differed by over 0.5 eV in the vacuum's step, and by up to 1.9 eV, or 30% of an ionisation energy."], "members": [{"member": "HfO2", "note": "Its faces have over 11 μC/cm² of uncancelled charge. Some of its molecules are on no cation, and its levels depend on how those are turned, so they aren't compared.", "r²SCAN+rVV10": 73.0}, {"member": "ZrO2", "note": "Its faces have over 11 μC/cm² of uncancelled charge. Some of its molecules are on no cation, and its levels depend on how those are turned, so they aren't compared.", "r²SCAN+rVV10": 69.0}, {"member": "Hf0.5Zr0.5O2", "note": "Its faces have over 11 μC/cm² of uncancelled charge. Some of its molecules are on no cation, and its levels depend on how those are turned, so they aren't compared.", "r²SCAN+rVV10": 74.0}]}]}